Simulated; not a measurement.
{"formula": "CsRhP2S7", "space_group": "C2", "property": "effective masses", "method": {"name": "r²SCAN+rVV10 without spin–orbit coupling or phonons, as the bare bands' conductivity masses, averaged over each edge's carriers at 300 K", "program": "The DFT code and BoltzTraP2 26.3.1"}, "notes": ["A carrier's mass is the harmonic mean over directions.", "The distance to the next band is the least at one k-point, among the states within 0.1 eV of the edge.", "Coordinates of k are in the reciprocal axes of the conventional cell.", "The remaining notes are on the crystal's structure and ground state.", "The gap in r²SCAN+rVV10 is typically 20 to 30% too narrow, by our tests."], "caution": "Some of these results are doubtful; see the notes after them.", "values": {"electron_mass_mₑ": 1.6, "electron_masses_by_direction_mₑ": {"at 2° from a": 1.1, "along b": 1.5, "at 2° from the normal to the ab plane": 3.1}, "electron_density_of_states_mass_mₑ": 3.7, "effective_density_of_conduction_states_at_300_K_per_cm3": 1.8e+20, "conduction_bottom_at": "zone-boundary point k = (0.5, 0.5, −0.5)", "distance_to_the_next_conduction_band_eV": 0.21, "hole_mass_mₑ": 3.7, "hole_masses_by_direction_mₑ": {"at 4° from a": 2.2, "at 4° from the normal to the ab plane": 4.7, "along b": 6.9}, "hole_density_of_states_mass_mₑ": 5.2, "effective_density_of_valence_states_at_300_K_per_cm3": 2.9e+20, "valence_top_at": "near k = (0.52, 0, 0.09)", "distance_to_the_next_valence_band_eV": 0.16}, "structure": {"cell": {"a": 8.696, "b": 9.481, "c": 6.676, "beta": 96.83}, "sites": [["Cs", "2a", 0, 0, 0], ["Rh", "2b", 0, 0.5868, 0.5], ["P", "4c", 0.2013, 0.2435, 0.5741], ["S", "2b", 0, 0.1145, 0.5], ["S", "4c", 0.1458, 0.4209, 0.7137], ["S", "4c", 0.1629, 0.6145, 0.2368], ["S", "4c", 0.173, 0.76, 0.6631]], "relaxed_in": "r²SCAN+rVV10", "starting_structure": "a calculated one from the Open Quantum Materials Database"}, "ground_state": {"method": "r²SCAN+rVV10", "program": "dft", "energy_above_hull_meV_per_atom": 7, "magnetic_order": "none"}, "notes_on_the_results": {"on_the_method": {"known_error": "We have no test on bands as narrow as its holes', whose masses depend strongly on the functional, and whose real carriers often hop as small polarons."}}, "run_times": {"this_property": ["r²SCAN+rVV10 single point with band energies, 5 runs (11 atoms, 36 k-points): from 5 s (bands at 63 k-points) to 27 s (bands at 320 k-points) on 16 vCPUs, summing to 87 s.", "r²SCAN+rVV10 single point with band energies, 2 runs (11 atoms, 36 k-points): 10 s (bands at 1 k-point) and 14 s (bands at 7 k-points) on 4 vCPUs (Intel Xeon).", "BoltzTraP2, band interpolation and Boltzmann transport (11 atoms, 5 bands, 580 irreducible k-points): 23 s on 4 vCPUs (AMD EPYC).", "Together these used 26 vCPU-minutes."]}}